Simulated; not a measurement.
{"formula": "MgNiGa2", "space_group": "Cmcm", "property": "phonon-limited electrical resistivity", "method": {"name": "Harmonic phonons and their coupling to the electrons by linear response in r²SCAN, without spin–orbit coupling, and then the Boltzmann equation, whose result our own script scales to the converged plasma energy", "program": "dft", "known_error": "In our tests it gave 0.35 to 1.6 times the measured resistivities of 37 compounds, and typically 0.85 times."}, "notes": ["The mesh of phonons stands for a supercell 11 Å wide. The electrons' smearing of 0.4 eV, with which the phonons were calculated, can hide a weak charge-density wave. For the sums over the Fermi surface, the phonons and their coupling were interpolated onto a much denser mesh.", "The resistivity that is given without an axis is the inverse of the conductivity's mean over directions, the mean free path is a mean too, and the plasma energy a root mean square.", "In our tests on 20 superconductors, λ in r²SCAN was typically 1.5 times the value inferred from experiment."], "caution": "Some of these results are doubtful; see the notes after them.", "values": {"resistivity_300K_microohm_cm": 11, "resistivity_by_axis_300K_microohm_cm": {"a": 9.0, "b": 18, "c": 8.7}, "resistivity_rise_300K_percent_per_K": 0.36, "resistivity_77K_microohm_cm": 1.7, "resistivity_of_8nm_wire_along_best_of_three_axes_300K_microohm_cm": 19, "current_weighted_mean_free_path_300K_nm": 11, "drude_lifetime_300K_fs": 13, "electronic_thermal_conductivity_by_wiedemann_franz_300K_W_per_m_K": 69, "plasma_energy_eV": 6.0, "plasma_energy_by_axis_eV": {"a": 6.5, "b": 4.6, "c": 6.7}, "root_mean_square_fermi_speed_1e6_m_per_s": 0.8, "states_of_both_spins_at_fermi_level_per_eV_per_atom": 0.33, "electron_phonon_coupling_lambda": 0.34, "transport_electron_phonon_coupling": 0.34, "phonon_energy_below_which_half_of_the_transport_coupling_lies_meV": 17, "phonon_energy_below_which_half_of_the_resistivity_at_77K_lies_meV": 14}, "structure": {"cell": {"a": 3.886, "b": 9.1, "c": 6.897}, "sites": [["Mg", "4c", 0, 0.0661, 0.25], ["Ni", "4c", 0, 0.7818, 0.25], ["Ga", "8f", 0, 0.3545, 0.0544]], "relaxed_in": "r²SCAN", "starting_structure": "a calculated one from the Alexandria database"}, "ground_state": {"method": "r²SCAN", "program": "dft", "energy_above_hull_meV_per_atom": 0, "magnetic_order": "none"}, "notes_on_the_results": {"notes": ["In μΩ cm, the resistivity is 1207 times the transport coupling, λ_tr, over the square of the plasma energy in eV, times 0.96 for how fully 300 K excites the phonons, and times 0.99 for the rest: the current favours the states that scatter least, and the bands change within kT of the Fermi level. The rise with temperature and the value at 77 K are by Ziman's formula, which at 77 K lay 10 to 80% above the full Boltzmann equation in our tests.", "The wire is a square one along c, the best of three directions at right angles, whose walls scatter every electron diffusely. Wires in other directions may differ: in our two tests on cubic metals, they gave up to 7% more in NiAl, and about twice as much in ReO₃.", "The mean free path isn't scaled to the converged plasma energy, and its convergence with the mesh for the Fermi surface wasn't checked. With an eighth of the points on the mesh for the Fermi surface, the resistivity comes out within 1%, and the wire's differs by 1%. The full mesh's density of states is within 3% of the converged one. The phonons' own mesh wasn't refined. At q = (0, 0, 0.5), q = (0, 1, 0.5) and q = (0.5, 0.5, 0) in the reciprocal axes of the cell that is given, where a distortion would double the primitive cell, the phonons are merely interpolated, so an instability there could be missed."]}, "run_times": {"this_property": ["r²SCAN single point, 2 runs (8 atoms): 7 s (80 k-points) and 22 s (800 k-points) on 4 vCPUs (Intel Xeon).", "r²SCAN relaxation (8 atoms, 288 k-points, 2 steps): 7 s on 16 vCPUs (Intel Xeon).", "r²SCAN DFPT electron–phonon coupling with its ground state, Boltzmann resistivity and Eliashberg equations (8 atoms, 324 k-points, 12-point q-mesh, 6,144-point fine k- and q-mesh): 85 min on 60 vCPUs (Intel Xeon).", "Together these used 85 vCPU-hours."]}}